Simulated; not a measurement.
{"formula": "Li5RuO5", "space_group": "C2/m", "property": "band gap", "method": {"name": "HSE06, without phonons or spin–orbit coupling", "program": "dft", "known_error": "In our one test on a magnet of a 4d or 5d metal HSE06's gap was about 2 eV wider than the measured one, and in 44 magnetic insulators of 3d metals it missed by 0.7 eV on average."}, "notes": ["Whether the gap is direct is judged in the zone of the magnetic cell, which is twice as large as the crystal's primitive cell and folds its bands.", "Excitations within a partly filled d shell can absorb light far below this gap.", "The remaining notes are on the crystal's structure and ground state.", "r²SCAN can choose the wrong magnetic order, or give one to a crystal that really has none."], "caution": "The crystal's structure or ground state is in some doubt; see the notes after the results.", "values": {"band_gap_eV": 2.77, "gap_type": "indirect", "least_direct_gap_eV": 2.84}, "structure": {"cell": {"a": 9.583, "b": 3.873, "c": 5.748, "beta": 108.5}, "sites": [["Li", "2a", 0, 0, 0], ["Li", "4i", 0.2907, 0, 0.1579], ["Li", "4i", 0.3083, 0, 0.6385], ["Ru", "2c", 0, 0, 0.5], ["O", "2d", 0, 0.5, 0.5], ["O", "4i", 0.1456, 0, 0.3263], ["O", "4i", 0.1549, 0, 0.8182]], "relaxed_in": "r²SCAN", "starting_structure": "a calculated one from the Alexandria database"}, "ground_state": {"method": "r²SCAN", "program": "dft", "energy_above_hull_meV_per_atom": 5, "band_gap_eV": 1.43, "magnetic_order": "antiferromagnetic"}, "notes_on_the_results": {"notes": ["The remaining notes are on the crystal's structure and ground state.", "The ground state leaves out spin–orbit coupling, which is strong on Ru, and can change or remove the moments, and with them the order and any gap."]}, "run_times": {"this_property": ["HSE06 single point with band energies (22 atoms, 36 k-points, bands at 6 k-points, spin-polarised): 17 s on 16 vCPUs (AMD EPYC)."]}}